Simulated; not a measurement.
{"formula": "CsEr3Se5", "space_group": "Pnma", "property": "Bader charges", "method": {"name": "r²SCAN+rVV10, with Bader's analysis of the density", "program": "our DFT code", "known_error": "In our tests on ten compounds of lanthanides with 4f in the core, our DFT code's charge on the lanthanide was 0.03 to 0.08 e higher than VASP's, and no other element's differed by more."}, "notes": ["Sites are numbered by element in the order of the structure's list, and are given only where an element's atoms differ by 0.05 e or more.", "A Bader charge is not an oxidation state: in a salt it's usually smaller, and in an alloy it also counts how the atoms share the space.", "Our own script averages the atoms' charges, and gives any maximum of the density on a bond between two like atoms of a non-metal or metalloid to those atoms.", "The remaining notes are on the crystal's structure and ground state.", "Er is calculated as trivalent, with its 4f electrons held in the core, so their moment and levels are left out. Its PAW file is pslibrary's, regenerated with an added f projector that was set by agreement with VASP.", "The gap in r²SCAN+rVV10 is typically 20 to 30% too narrow, by our tests."], "values": {"mean_charges_e": {"Cs": 0.81, "Er": 1.89, "Se": -1.3}, "charges_of_unlike_sites_e": {"Se1": -1.31, "Se2": -1.3, "Se3": -1.25, "Se4": -1.34, "Se5": -1.28}, "mean_basin_volumes_Å3": {"Cs": 38.6, "Er": 15.5, "Se": 36.2}}, "structure": {"cell": {"a": 22.037, "b": 4.072, "c": 12.056}, "sites": [["Cs", "4c", 0.0888, 0.25, 0.1399], ["Er", "4c", 0.1761, 0.25, 0.7971], ["Er", "4c", 0.1963, 0.25, 0.4528], ["Er", "4c", 0.446, 0.25, 0.1098], ["Se", "4c", 0.0488, 0.25, 0.7702], ["Se", "4c", 0.0682, 0.25, 0.4459], ["Se", "4c", 0.303, 0.25, 0.7985], ["Se", "4c", 0.3163, 0.25, 0.124], ["Se", "4c", 0.3228, 0.25, 0.4524]], "relaxed_in": "r²SCAN+rVV10", "starting_structure": "a calculated one from the Materials Project"}, "ground_state": {"method": "r²SCAN+rVV10", "program": "our DFT code", "energy_above_hull_meV_per_atom": 0, "magnetic_order_without_4f_moments": "none"}, "run_times": {"this_property": ["Our DFT code, r²SCAN+rVV10 single point with Bader charges (36 atoms, 42 k-points): 75 s on 16 vCPUs (AMD EPYC)."]}}